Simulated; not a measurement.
{"formula": "Y2RhSn", "space_group": "P4/mmm", "property": "electric field gradients and quadrupole couplings", "method": {"name": "r²SCAN", "program": "dft", "known_error": "In our tests on 74 crystals, 83 quadrupole couplings of various elements lay typically 10% from the measured ones, and within 25% four times in five, though small ones can be far off."}, "notes": ["The gradients are for atoms at rest. Vzz is the tensor's principal value of largest size.", "Spin–orbit coupling is left out, which can move the gradients at and beside Sn. In our tests it moved some heavy elements' by next to nothing, and Bi's in Bi₂Se₃ by over half."], "caution": "Some of these results are doubtful; see the notes after them.", "values": {"sites": {"Y": {"Vzz_1e21_V_per_m2": -1.24, "asymmetry": 0.0}, "Rh": {"Vzz_1e21_V_per_m2": 2.55, "asymmetry": 0.0, "Vzz_axis": "along c"}, "Sn": {"Vzz_1e21_V_per_m2": -16.9, "asymmetry": 0.0}}}, "structure": {"cell": {"a": 3.441, "c": 7.878}, "sites": [["Y", "2g", 0, 0, 0.2153], ["Rh", "1c", 0.5, 0.5, 0], ["Sn", "1d", 0.5, 0.5, 0.5]], "relaxed_in": "r²SCAN", "starting_structure": "a calculated one from the Alexandria database"}, "ground_state": {"method": "r²SCAN", "program": "dft", "energy_above_hull_meV_per_atom": 107, "magnetic_order": "none"}, "notes_on_the_results": {"notes": ["By Löwdin's projections, Rh's d orbitals hold 8.46 electrons, and dxy + dx²−y² − (dxz + dyz)/2 − dz² is −0.15, with z along the axis of Vzz. These counts move charge from anions to cations, so they compare only between sites with like neighbours, and to about 0.03 electron. A positive imbalance makes Vzz more positive, but uneven p orbitals, which aren't counted, often outweigh it.", "At Y and Sn, a coarser mesh of k-points may change the gradient by up to a quarter, or by 0.04 × 10²¹ V/m² where it is small."]}, "run_times": {"this_property": ["r²SCAN single point with electric field gradients (4 atoms, 10,240 k-points): 16 s on 16 vCPUs (Intel Xeon).", "r²SCAN single point with electric field gradients (4 atoms, 4,046 k-points): 32 s on 4 vCPUs (Intel Xeon).", "r²SCAN single point (4 atoms, 2,250 k-points): 20 s on 4 vCPUs (Intel Xeon).", "Together these used 7.7 vCPU-minutes."]}}